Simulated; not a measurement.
{"material": "amorphous SiO₂/largely crystalline HfO₂ with an oxide layer of 50% Ga and 50% Zr", "family": "dipole layers between amorphous silica and largely crystalline hafnia", "design": {"dopant": "Zr", "codopant": "Ga", "share": 50}, "added_cations_1e14_per_cm2": {"Ga": 3.63, "Zr": 3.63}, "method": "Learned potentials made this structure. NEP89 quenched the two films, and PET-MAD relaxed them, and then, with every mass set to 25 u, melted the middle of the stack at 5000 K, held it at 3200 K for 4.5 ps, cooled it to 1400 K in 9 ps and then to 100 K, and relaxed it. r²SCAN at 500 eV (PAW, Γ point, dipole correction) then relaxed it for up to 12 steps, towards 0.12 eV/Å. Atoms tagged 0 stayed where the potentials put them, and those tagged 2 moved as one body. The undoped stacks' and crystalline oxides' values were calculated beforehand in the DFT code, with the same PAW files. A threshold shift is the vacuum step of a blank, which is the same stack with a layer of HfO₂, less this stack's.", "check_against_measurements": "This method missed its check: for six elements, differences between mean shifts were 0.32 V off, where 0.25 was allowed and predicting no change gives 0.44. That supports a large change's direction, and not its size. The other quantities are unchecked. No measured shift was compared for Ga. No measured shift was compared for Zr.", "limits": "There is no silicon channel, gate metal or fixed charge, and the layer was put at the interface by hand. The potentials have no explicit long-range electrostatics. PET-MAD's energies favour large dipoles more than r²SCAN's do, so it probably exaggerates differences between layers. The slab's free faces can set its gap. The melt's height is fixed by an assumed volume for each oxide, which the added thickness mostly repeats.", "note": "This is one small glass. Its step scatters from glass to glass by 0.6 to 1.2 V, depending on the layer, so only the mean of many is a prediction. A state's shares are as the DFT code divides it among the atoms, and another division would give other shares.", "zero_of_the_shifts": "The blank only adds HfO₂ to HfO₂, which should shift nothing, yet its vacuum step lies 0.26 ± 0.05 V from that of the stack with no layer, for an unknown cause. So the zero of these shifts is unsure by about that much, and those from the blank were mostly more negative than the measured ones.", "threshold_shift_of_all_cells_V": {"mean": 0.006, "standard_error": 0.062, "cells": 125, "mean_from_the_stack_with_no_layer": 0.278}, "r2SCAN": {"vacuum_step_hafnia_less_silica_eV": -1.631, "slab_gap_eV": 4.366, "highest_filled_state_shares": {"Si": 0.01, "O": 0.95, "Hf": 0.0, "Zr": 0.0, "Ga": 0.04}, "lowest_empty_state_shares": {"Si": 0.02, "O": 0.4, "Hf": 0.13, "Zr": 0.38, "Ga": 0.07}, "threshold_shift_V": -0.511, "largest_force_left_eV_per_angstrom": 0.081, "dopants": {"Ga": {"effective_coordination_number": 4.11, "oxygen_bond_angstrom": 1.874, "share_of_its_oxygens_on_Si": 0.5, "share_of_its_oxygens_on_Hf": 0.44}, "Zr": {"effective_coordination_number": 5.07, "oxygen_bond_angstrom": 2.068, "share_of_its_oxygens_on_Si": 0.17, "share_of_its_oxygens_on_Hf": 0.83}}, "Si_O_Si_bridges": 42, "oxygens_on_one_Si": 12, "O_O_bonds": 0}, "structure_from_the_learned_potentials": {"cell_angstrom": [10.5, 10.5, 29.0], "elements": "Si Si O O O Si O Si Si O O Si O O Si O O O O O O Si O O Si Si Si Si O O O Si O O O O Si O Si O O O O O Si O O O Si O O Si O Si O O Si O O O Si O Si O O O O O Si O Si O Hf O Hf O O O O O O O O O Hf Hf Hf Hf O O O O O O O Hf Hf Hf O O O O O Hf Hf O O O O Hf O Hf O O O Hf O Hf Hf O Hf O O Hf O O O O Hf Hf Hf O Hf O O O O O Hf O Hf O O O O Zr O O O Ga Zr O Zr Ga O O O Zr Ga O Ga O O O O O", "tags": "1101001110111000010010110100001001100010000000110111110001011111001110111111111111212121212221121122212222212222121221221212122121211121211112221111111111111111111111", "positions_angstrom": [[3.578, 6.349, 13.635], [5.758, 7.551, 9.552], [6.332, 1.3, 5.216], [0.196, 5.79, 11.826], [5.314, 8.679, 8.424], [4.929, 1.329, 6.07], [8.645, 9.821, 14.167], [8.277, 3.585, 10.552], [0.116, 2.346, 14.233], [9.841, 3.925, 6.943], [4.752, 1.972, 12.044], [8.555, 0.334, 12.943], [1.492, 3.409, 11.415], [1.359, 10.039, 5.463], [8.41, 9.022, 7.41], [3.289, 8.158, 5.643], [5.456, 6.79, 6.439], [8.324, 4.938, 11.423], [3.045, 9.826, 7.656], [9.927, 9.384, 6.981], [4.517, 6.615, 10.044], [8.284, 3.799, 7.405], [1.292, 0.94, 10.409], [3.577, 7.969, 13.503], [10.483, 0.13, 6.108], [9.133, 6.2, 12.04], [7.74, 1.018, 5.99], [6.879, 6.454, 7.134], [4.402, 2.863, 6.15], [0.426, 1.409, 6.978], [10.072, 2.282, 15.76], [3.821, 6.833, 6.422], [3.861, 0.31, 5.38], [6.377, 3.393, 13.557], [4.56, 0.334, 14.431], [8.003, 7.577, 6.805], [0.567, 2.962, 7.369], [3.082, 6.84, 7.9], [0.598, 2.41, 10.467], [7.867, 2.301, 6.977], [8.279, 9.181, 9.002], [9.19, 0.723, 5.237], [6.716, 6.516, 8.753], [3.444, 5.372, 5.796], [4.472, 10.071, 8.429], [1.948, 3.514, 6.795], [9.048, 0.356, 18.935], [3.849, 10.459, 9.901], [2.856, 9.693, 6.025], [6.947, 2.798, 10.98], [7.099, 1.021, 12.927], [3.433, 5.818, 9.099], [6.547, 8.342, 10.729], [5.235, 4.229, 14.309], [8.104, 3.951, 8.997], [0.556, 2.949, 8.988], [3.469, 4.04, 6.745], [8.971, 7.503, 11.077], [7.447, 10.14, 6.772], [2.994, 5.919, 15.123], [6.293, 2.285, 12.349], [5.626, 4.55, 15.85], [1.572, 5.061, 11.46], [9.529, 2.585, 10.856], [3.98, 4.497, 8.25], [5.157, 0.792, 7.603], [2.15, 5.466, 9.997], [8.627, 10.062, 11.486], [2.427, 10.296, 10.7], [7.414, 4.981, 6.709], [8.141, 8.796, 10.593], [8.889, 4.984, 16.089], [7.561, 6.634, 19.557], [0.429, 2.476, 18.08], [7.729, 1.672, 19.644], [6.176, 0.38, 19.45], [0.061, 10.054, 16.611], [5.869, 5.316, 19.899], [5.819, 7.387, 15.469], [2.408, 5.261, 19.891], [4.255, 7.708, 17.877], [9.47, 2.601, 20.2], [2.399, 9.543, 23.775], [4.321, 2.677, 18.155], [2.397, 2.859, 22.25], [3.467, 1.488, 13.433], [5.896, 8.108, 22.255], [9.606, 8.978, 18.213], [4.147, 6.704, 21.769], [5.892, 2.731, 20.115], [9.398, 9.539, 23.78], [7.647, 9.226, 21.963], [2.396, 1.483, 23.722], [9.46, 7.754, 20.055], [2.713, 0.005, 12.32], [4.149, 0.194, 23.347], [2.344, 9.131, 18.301], [9.512, 4.006, 17.635], [2.398, 6.733, 23.725], [0.647, 9.226, 21.96], [0.65, 6.705, 21.768], [8.584, 6.48, 13.555], [0.647, 3.976, 21.957], [5.897, 2.86, 22.25], [7.648, 0.192, 23.348], [2.395, 4.291, 23.776], [7.646, 6.706, 21.769], [5.764, 9.894, 16.706], [4.146, 1.455, 21.766], [7.648, 5.443, 23.348], [0.65, 1.454, 21.764], [9.398, 2.859, 22.249], [6.748, 5.941, 17.656], [5.899, 4.288, 23.779], [7.651, 8.36, 18.426], [4.147, 5.443, 23.35], [7.649, 1.455, 21.765], [5.783, 9.175, 18.51], [0.648, 5.442, 23.347], [9.398, 6.73, 23.722], [0.526, 1.246, 19.668], [4.148, 3.977, 21.962], [2.444, 7.792, 20.042], [9.398, 8.109, 22.254], [3.959, 9.883, 19.278], [4.151, 9.229, 21.958], [9.398, 1.479, 23.718], [9.139, 5.37, 19.16], [2.399, 8.109, 22.253], [4.226, 1.335, 19.625], [0.648, 0.194, 23.346], [5.791, 7.828, 20.142], [4.074, 6.485, 19.677], [0.767, 7.693, 18.026], [5.897, 9.537, 23.784], [2.254, 0.832, 18.258], [9.398, 4.289, 23.777], [2.38, 2.48, 20.111], [5.864, 4.034, 18.354], [7.668, 3.059, 18.117], [0.627, 6.391, 19.536], [5.899, 1.477, 23.717], [7.648, 3.977, 21.96], [5.895, 6.728, 23.725], [1.547, 1.432, 14.405], [7.901, 6.545, 15.457], [0.803, 4.992, 17.974], [0.701, 3.838, 13.96], [2.249, 3.185, 16.424], [5.008, 6.235, 16.667], [4.522, 9.158, 15.428], [3.783, 3.418, 14.205], [2.412, 3.775, 18.391], [10.03, 9.073, 15.058], [1.872, 8.777, 10.864], [0.706, 9.794, 19.362], [9.715, 1.516, 13.172], [1.276, 1.233, 16.502], [2.197, 4.25, 14.953], [5.031, 5.635, 13.495], [1.99, 8.718, 12.719], [2.795, 9.568, 16.346], [4.057, 5.178, 17.958], [0.761, 8.45, 13.936], [2.624, 5.619, 12.552], [9.069, 7.941, 16.227]]}, "structure_after_r2SCAN": {"cell_angstrom": [10.5, 10.5, 29.0], "elements": "Si Si O O O Si O Si Si O O Si O O Si O O O O O O Si O O Si Si Si Si O O O Si O O O O Si O Si O O O O O Si O O O Si O O Si O Si O O Si O O O Si O Si O O O O O Si O Si O Hf O Hf O O O O O O O O O Hf Hf Hf Hf O O O O O O O Hf Hf Hf O O O O O Hf Hf O O O O Hf O Hf O O O Hf O Hf Hf O Hf O O Hf O O O O Hf Hf Hf O Hf O O O O O Hf O Hf O O O O Zr O O O Ga Zr O Zr Ga O O O Zr Ga O Ga O O O O O", "tags": "1101001110111000010010110100001001100010000000110111110001011111001110111111111111212121212221121122212222212222121221221212122121211121211112221111111111111111111111", "positions_angstrom": [[3.606, 6.108, 13.627], [5.753, 7.548, 9.549], [6.332, 1.3, 5.216], [0.163, 5.614, 11.776], [5.314, 8.679, 8.424], [4.929, 1.329, 6.07], [8.771, 9.628, 14.17], [8.268, 3.452, 10.516], [0.259, 2.075, 14.264], [9.841, 3.925, 6.943], [4.846, 1.639, 12.027], [8.683, 0.141, 12.943], [1.518, 3.299, 11.381], [1.359, 10.039, 5.463], [8.41, 9.022, 7.41], [3.289, 8.158, 5.643], [5.456, 6.79, 6.439], [8.263, 4.766, 11.446], [3.045, 9.826, 7.656], [9.927, 9.384, 6.981], [4.513, 6.612, 10.044], [8.284, 3.799, 7.405], [1.292, 0.844, 10.392], [3.639, 7.729, 13.504], [10.483, 0.13, 6.108], [9.108, 6.034, 11.993], [7.74, 1.018, 5.99], [6.879, 6.454, 7.134], [4.402, 2.863, 6.15], [0.426, 1.409, 6.978], [10.219, 1.989, 15.802], [3.821, 6.833, 6.422], [3.861, 0.31, 5.38], [6.461, 3.19, 13.405], [4.665, 0.025, 14.438], [8.003, 7.577, 6.805], [0.567, 2.962, 7.369], [3.082, 6.84, 7.9], [0.606, 2.321, 10.436], [7.867, 2.301, 6.977], [8.279, 9.181, 9.002], [9.19, 0.723, 5.237], [6.716, 6.516, 8.753], [3.444, 5.372, 5.796], [4.472, 10.071, 8.429], [1.948, 3.514, 6.795], [9.242, -0.15, 18.886], [3.846, 10.422, 9.901], [2.856, 9.693, 6.025], [6.975, 2.561, 10.869], [7.226, 0.822, 12.894], [3.433, 5.813, 9.098], [6.559, 8.322, 10.73], [5.32, 3.992, 14.176], [8.104, 3.951, 8.997], [0.556, 2.949, 8.988], [3.469, 4.04, 6.745], [8.92, 7.328, 11.021], [7.447, 10.14, 6.772], [3.127, 5.621, 15.139], [6.381, 2.028, 12.258], [5.768, 4.254, 15.706], [1.569, 4.94, 11.431], [9.538, 2.474, 10.837], [3.98, 4.497, 8.25], [5.157, 0.792, 7.603], [2.164, 5.425, 10.002], [8.772, 9.882, 11.489], [2.421, 10.187, 10.671], [7.414, 4.981, 6.709], [8.17, 8.69, 10.569], [9.025, 4.615, 16.043], [7.757, 6.112, 19.516], [0.644, 1.997, 18.076], [7.932, 1.168, 19.597], [6.381, -0.142, 19.416], [0.215, 9.662, 16.57], [6.066, 4.778, 19.884], [5.959, 7.028, 15.481], [2.578, 4.725, 19.856], [4.407, 7.211, 17.883], [9.668, 2.051, 20.186], [2.597, 8.958, 23.748], [4.509, 2.181, 18.142], [2.595, 2.274, 22.223], [3.593, 1.193, 13.447], [6.094, 7.522, 22.228], [9.787, 8.497, 18.163], [4.345, 6.119, 21.742], [6.096, 2.198, 20.082], [9.597, 8.954, 23.753], [7.845, 8.641, 21.936], [2.594, 0.897, 23.695], [9.656, 7.229, 20.016], [2.717, -0.181, 12.301], [4.347, -0.392, 23.32], [2.539, 8.624, 18.265], [9.707, 3.522, 17.492], [2.596, 6.148, 23.698], [0.846, 8.641, 21.933], [0.848, 6.12, 21.742], [8.621, 6.292, 13.532], [0.845, 3.391, 21.93], [6.095, 2.274, 22.223], [7.846, -0.393, 23.321], [2.593, 3.706, 23.749], [7.844, 6.121, 21.742], [5.863, 9.494, 16.736], [4.344, 0.87, 21.739], [7.846, 4.857, 23.322], [0.848, 0.869, 21.737], [9.596, 2.273, 22.222], [6.891, 5.48, 17.637], [6.097, 3.702, 23.752], [7.839, 7.858, 18.397], [4.345, 4.858, 23.324], [7.847, 0.869, 21.738], [5.967, 8.666, 18.491], [0.846, 4.857, 23.32], [9.596, 6.144, 23.696], [0.73, 0.727, 19.645], [4.346, 3.392, 21.935], [2.627, 7.255, 20.007], [9.596, 7.523, 22.227], [4.138, 9.373, 19.28], [4.349, 8.644, 21.931], [9.596, 0.893, 23.691], [9.329, 4.868, 19.085], [2.597, 7.524, 22.226], [4.437, 0.814, 19.6], [0.846, -0.392, 23.319], [5.974, 7.292, 20.106], [4.256, 5.956, 19.656], [0.946, 7.202, 17.974], [6.095, 8.952, 23.757], [2.441, 0.321, 18.195], [9.596, 3.704, 23.75], [2.581, 1.928, 20.087], [6.053, 3.53, 18.336], [7.876, 2.585, 18.082], [0.798, 5.878, 19.472], [6.097, 0.892, 23.69], [7.846, 3.392, 21.933], [6.093, 6.143, 23.698], [1.645, 1.104, 14.409], [8.011, 6.177, 15.449], [0.989, 4.5, 17.895], [0.852, 3.561, 14.026], [2.471, 2.754, 16.39], [5.149, 5.818, 16.651], [4.677, 8.803, 15.383], [3.884, 3.154, 14.124], [2.6, 3.266, 18.376], [10.121, 8.746, 14.987], [1.908, 8.648, 10.786], [0.904, 9.284, 19.332], [9.828, 1.328, 13.174], [1.436, 0.799, 16.486], [2.35, 3.938, 15.01], [5.05, 5.4, 13.394], [2.079, 8.491, 12.639], [2.952, 9.066, 16.307], [4.251, 4.673, 17.934], [0.822, 8.163, 13.814], [2.586, 5.464, 12.567], [9.212, 7.586, 16.162]]}, "run_times": ["melt and quench of 2 cells with the learned potential PET-MAD, 64 runs (166 atoms): 2,154 to 4,766 s each on 4 vCPUs (AMD EPYC, Intel Xeon).", "r²SCAN relaxation, 128 runs (166 atoms): 99 to 749 s each on 16 vCPUs (AMD EPYC, Intel Xeon).", "HSE06 single point, 4 runs (166 atoms): 464 to 892 s each on 16 vCPUs (AMD EPYC, Intel Xeon)."]}